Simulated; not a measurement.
{"formula": "Cu2BeSnSe4", "space_group": "I-4", "property": "Seebeck coefficient against doping and temperature", "of": {"carriers": "electrons"}, "method": {"name": "Boltzmann equation at a constant relaxation time, on HSE06's bands with spin–orbit coupling, as our own script fitted them to its levels and r²SCAN's", "program": "Our DFT code and BoltzTraP2 26.3.1", "known_error": "In our tests on 16 doped crystals with gaps under 1 eV in r²SCAN, it missed 66 measured coefficients by 20 μV/K in the median, and nine in ten by under 70."}, "notes": ["BoltzTraP2 interpolated the bands from 289 k-points that symmetry leaves distinct, and misses further points near the edges by about 1 meV.", "Each mass is that of one parabolic band with as many electrons and the same conductivity or Seebeck coefficient.", "The values without an axis are for grains of all orientations side by side.", "While one sign of carrier conducts, the coefficient depends on how the relaxation time changes with energy, and not on its length. The second set of values has scattering in proportion to the density of states, which in doped crystals missed measurements by more, nearly always falling short, and sometimes had the wrong sign.", "Doping only moves the Fermi level in the static crystal's bands, which is crude at 10²¹ per cm³. Phonon drag and polarons are left out, and whether the crystal can be so doped or so heated isn't calculated.", "The remaining notes are on the crystal's structure and ground state.", "r²SCAN puts Cu's and Ag's filled d levels too high, so such a compound's gap is typically 0.6 to 1.1 eV too narrow, and can close."], "caution": "Some of these results are doubtful; see the notes after them.", "values": {"net_doping_per_cm3": [1e+18, 1e+19, 1e+20, 1e+21], "seebeck_coefficient_microvolt_per_K": {"300 K": [-264, -132, -72, null], "600 K": [-429, -255, -131, -46], "900 K": [-529, -340, -180, -70]}, "seebeck_coefficient_with_scattering_by_density_of_states_microvolt_per_K": {"300 K": [-191, -30, -17, null], "600 K": [-297, -115, -22, 26], "900 K": [-381, -191, -50, 23]}, "seebeck_coefficient_by_axis_microvolt_per_K": {"a": {"300 K": [-266, -133, -74, null], "600 K": [-432, -258, -135, -55], "900 K": [-536, -347, -188, -80]}, "c": {"300 K": [-260, -128, -67, null], "600 K": [-420, -246, -118, -4], "900 K": [-510, -322, -158, -23]}}, "conductivity_over_relaxation_time_1e18_per_ohm_m_s": {"300 K": [0.17, 1.4, 9.4, null], "600 K": [0.12, 1.1, 8.6, 42], "900 K": [0.092, 0.89, 7.3, 39]}, "conductivity_over_relaxation_time_by_axis_1e18_per_ohm_m_s": {"a": {"300 K": [0.18, 1.5, 10, null], "600 K": [0.13, 1.2, 9.5, 53], "900 K": [0.1, 0.99, 8.3, 49]}, "c": {"300 K": [0.15, 1.2, 7.5, null], "600 K": [0.1, 0.93, 6.6, 21], "900 K": [0.072, 0.68, 5.3, 19]}}, "undoped_seebeck_coefficient_microvolt_per_K": {"600 K": -558, "900 K": -322}, "undoped_seebeck_coefficient_with_scattering_by_density_of_states_microvolt_per_K": {"600 K": -911, "900 K": -598}, "undoped_seebeck_coefficient_by_axis_microvolt_per_K": {"a": {"600 K": -604, "900 K": -376}, "c": {"600 K": -447, "900 K": -187}}, "undoped_conductivity_over_relaxation_time_1e18_per_ohm_m_s": {"600 K": 8e-05, "900 K": 0.0062}, "undoped_conductivity_over_relaxation_time_by_axis_1e18_per_ohm_m_s": {"a": {"600 K": 8.5e-05, "900 K": 0.0067}, "c": {"600 K": 7.1e-05, "900 K": 0.0054}}, "undoped_carriers_of_each_sign_per_cm3": {"600 K": 500000000000000.0, "900 K": 5e+16}, "fermi_level_above_the_conduction_band_bottom_eV": {"300 K": [-0.01, 0.09, 0.22, null], "600 K": [-0.1, 0.03, 0.2, 0.49], "900 K": [-0.24, -0.06, 0.15, 0.46]}, "conductivity_mass_in_electron_masses": {"300 K": [0.17, 0.2, 0.3, null], "600 K": [0.23, 0.25, 0.33, 0.67], "900 K": [0.31, 0.32, 0.38, 0.73]}, "seebeck_mass_in_electron_masses": {"300 K": [0.16, 0.24, 0.53, null], "600 K": [0.3, 0.35, 0.54, 0.78], "900 K": [0.45, 0.47, 0.58, 0.81]}, "highest_power_factor_over_relaxation_time_1e10_W_per_m_K2_s": {"300 K": 4.9, "600 K": 15, "900 K": 26}, "doping_at_that_power_factor_per_cm3": {"300 K": 8e+19, "600 K": 1e+20, "900 K": 2e+20}, "seebeck_coefficient_at_that_power_factor_microvolt_per_K": {"300 K": -81, "600 K": -118, "900 K": -137}, "with_a_coefficient_of_at_least_100_microvolt_per_K": {"highest_power_factor_over_relaxation_time_1e10_W_per_m_K2_s": {"300 K": 4.5}, "doping_at_that_power_factor_per_cm3": {"300 K": 4e+19}, "seebeck_coefficient_at_that_power_factor_microvolt_per_K": {"300 K": -101}}, "gap_of_these_bands_eV": 1.12}, "structure": {"cell": {"a": 5.593, "c": 11.016}, "sites": [["Cu", "2a", 0, 0, 0], ["Cu", "2c", 0, 0.5, 0.25], ["Be", "2b", 0, 0, 0.5], ["Sn", "2d", 0, 0.5, 0.75], ["Se", "8g", 0.224, 0.2507, 0.3871]], "relaxed_in": "r²SCAN", "starting_structure": "a calculated one, made by putting other elements into a structure from the Materials Project or the Crystallography Open Database and relaxing it with the learned potential PET-OMat"}, "ground_state": {"method": "r²SCAN", "program": "our DFT code", "energy_above_hull_meV_per_atom": 18, "magnetic_order": "none"}, "repeats": [{"of": "Boltzmann transport at a constant relaxation time", "report": ["Where the record gives no value, any figure that this repeat has for it isn't a value either.", "VASP repeated HSE06, without spin–orbit coupling and on a coarser k-mesh, at 29 of the fit's k-points, chiefly those near the carriers' band edges. Its levels near the edges there differ from our DFT code's by up to 29 meV, and the fit was made again with those differences added. What the finer mesh and the coupling do to the bands is still our DFT code's, and is unchecked. The interpolation, the sums and what is assumed of the scattering are the same for both codes.", "The bands then have a gap of 1.09 eV.", "At the same dopings, the Seebeck coefficients in μV/K are −258, −124, −71 and none at 300 K; −419, −247, −129 and none at 600 K; −522, −335, −179 and −71 at 900 K.", "Undoped, the coefficient is −549 at 600 K; −322 at 900 K.", "The doped conductivities over the relaxation time, in 10¹⁸/(Ω m s), are 0.17, 1.5, 9.5 and none at 300 K; 0.13, 1.2, 8.6 and none at 600 K; 0.095, 0.91, 7.4 and 39 at 900 K."], "run_times": {"this_calculation": ["Our DFT code, HSE06 single point with band energies, 5 runs (8 atoms, 16 k-points): from 17 s to 22 s (both of those: bands at 6 k-points) on 16 vCPUs (AMD EPYC), summing to 93 s.", "BoltzTraP2, band interpolation and Boltzmann transport (8 atoms, 10 bands, 289 irreducible k-points): 14 s on 4 vCPUs (AMD EPYC).", "BoltzTraP2, band interpolation and search for valleys (8 atoms, 10 bands, 289 irreducible k-points): 12 s on 4 vCPUs (AMD EPYC)."]}}], "notes_on_the_results": {"notes": ["The bands are r²SCAN's, corrected by a fit to HSE06's own levels at 36 k-points. Near the edges the fit misses a point that is left out of it by about 5 meV, on average.", "The bands have a gap of 1.12 eV, against a gap of 0.45 eV in r²SCAN with spin–orbit coupling.", "Within 0.3 eV of their bottom, the conduction bands have minima at Γ (one valley) and at the zone-boundary point k = (0.5, 0.5, 0) (2 valleys, 0.13 eV higher). Here k is in the reciprocal axes of the conventional cell. Valleys with a barrier of under 15 meV between them count as one.", "The undoped values hang on the gap, and the coefficient above all on the assumption that electrons and holes have the same relaxation time. At 600 and 900 K they hold only for a perfect crystal, since a real one's defects can outnumber so few carriers. At 600 K the coefficient can be tens of μV/K off, since the sums count no state over 18 kT from the Fermi level. At 300 K the gap is too wide for the sums to give them.", "A null Seebeck coefficient at one doping is where the Fermi level would lie over 0.5 eV beyond the gap, which wasn't calculated.", "The highest power factor is sought among the dopings of 10¹⁷ to 10²¹ per cm³ that give the coefficient the carriers' own sign, and leave the Fermi level within 0.5 eV of the gap. At 300 K its coefficient is under 100 μV/K in size, so the carriers' own conduction of heat would leave a poor thermoelectric."]}, "run_times": {"this_property": ["Our DFT code, r²SCAN+SOC single point with band energies, 7 runs (8 atoms, 128 k-points): from 15 s (bands at 6 k-points) to 38 s (bands at 69 k-points) on 16 vCPUs (AMD EPYC), summing to 3.2 min.", "Our DFT code, HSE06+SOC single point with band energies, 2 runs (8 atoms, 3×3×3 k-mesh, light settings): 96 s (bands at 12 k-points) and 3.2 min (bands at 18 k-points) on 16 vCPUs (AMD EPYC).", "BoltzTraP2, band interpolation and Boltzmann transport (8 atoms, 10 bands, 289 irreducible k-points): 15 s on 4 vCPUs (AMD EPYC).", "BoltzTraP2, band interpolation and search for valleys (8 atoms, 10 bands, 289 irreducible k-points): 12 s on 4 vCPUs (AMD EPYC)."]}}